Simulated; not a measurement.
{"formula": "C22H28N4O6", "space_group": "P-1", "property": "spin–orbit splittings at the band edges", "method": {"name": "r²SCAN with spin–orbit coupling", "program": "dft", "known_error": "In our tests on 11 semiconductors with no atom heavier than tellurium, r²SCAN's split-off energies were typically 5% under the measured ones (in Carrier and Wei, arXiv:cond-mat/0403409), while its gaps are usually too narrow, and its spin splittings have had only one test against measurement (Sakano et al., arXiv:1205.3005)."}, "notes": ["The bands, and so the gap, were made self-consistent with spin–orbit coupling, with no atom moved.", "The crystal has an inversion, which with time reversal keeps every level twofold, so no band's spins are split.", "Coordinates of k are in the reciprocal axes of the conventional cell.", "The remaining notes are on the crystal's structure and ground state.", "In a crystal of molecules, the gap in r²SCAN+rVV10 was typically 35 to 45% narrower than by G₀W₀ in our tests."], "structure": {"cell": {"a": 5.126, "b": 10.817, "c": 10.761, "alpha": 120.15, "beta": 92.78, "gamma": 100.07}, "sites": [["C", "2i", 0.0374, 0.453, 0.2668], ["C", "2i", 0.0553, 0.3412, 0.3075], ["C", "2i", 0.1234, 0.3478, 0.7209], ["C", "2i", 0.1375, 0.4534, 0.6827], ["C", "2i", 0.1738, 0.8407, 0.6417], ["C", "2i", 0.2106, 0.5743, 0.144], ["C", "2i", 0.2129, 0.4662, 0.177], ["C", "2i", 0.3156, 0.8721, 0.0604], ["C", "2i", 0.3704, 0.9948, 0.0299], ["C", "2i", 0.3932, 0.9882, 0.5419], ["C", "2i", 0.4005, 0.8597, 0.563], ["H", "2i", 0.02, 0.1826, 0.4218], ["H", "2i", 0.0821, 0.7938, 0.1526], ["H", "2i", 0.1859, 0.9437, 0.7447], ["H", "2i", 0.1949, 0.9709, 0.4846], ["H", "2i", 0.1988, 0.9769, 0.9533], ["H", "2i", 0.2523, 0.2707, 0.6815], ["H", "2i", 0.2782, 0.4588, 0.6125], ["H", "2i", 0.3485, 0.6976, 0.6842], ["H", "2i", 0.343, 0.5907, 0.0751], ["H", "2i", 0.346, 0.392, 0.1331], ["H", "2i", 0.3652, 0.0977, 0.1286], ["H", "2i", 0.3816, 0.7582, 0.4577], ["H", "2i", 0.4186, 0.0881, 0.6496], ["H", "2i", 0.4065, 0.1204, 0.3742], ["O", "2i", 0.1122, 0.8785, 0.1331], ["O", "2i", 0.2735, 0.31, 0.318], ["O", "2i", 0.4423, 0.7767, 0.0219], ["N", "2i", 0.0476, 0.6671, 0.1952], ["N", "2i", 0.1708, 0.7216, 0.6688]], "relaxed_in": "r²SCAN+rVV10", "starting_structure": "a measured one from the Crystallography Open Database"}, "values": {"r²SCAN_gap_without_the_coupling_eV": 3.35, "r²SCAN_gap_with_the_coupling_eV": 3.35, "valence_top_at": "zone-boundary point k = (0, 0.5, −0.5)", "conduction_bottom_at": "zone-boundary point k = (0.5, −0.5, 0)", "valence_spin_splitting_meV": 0, "valence_spin_splitting_coefficient_α_eV_Å": 0, "conduction_spin_splitting_meV": 0, "conduction_spin_splitting_coefficient_α_eV_Å": 0}, "ground_state": {"method": "r²SCAN+rVV10", "program": "dft", "energy_above_hull_meV_per_atom": 146, "magnetic_order": "none"}, "notes_on_the_results": {"notes": ["Without the coupling, neither edge is a threefold level that lies clear of the other bands, so no split-off energy is given.", "The remaining notes are on the crystal's structure and ground state.", "Its volume ends 5% smaller than in the measured structure from which it began. The calculation leaves out thermal and zero-point expansion."]}, "run_times": {"this_property": ["r²SCAN single point, 2 runs (60 atoms): 7 s (24 k-points) and 19 s (96 k-points) on 16 vCPUs (AMD EPYC).", "r²SCAN single point with band energies, 3 runs (60 atoms, 24 k-points): from 6 s (bands at 15 k-points) to 18 s (bands at 81 k-points) on 16 vCPUs (AMD EPYC), summing to 35 s.", "r²SCAN+SOC single point with band energies (60 atoms, 24 k-points, with a search for the band edges over many further k-points): 20 s on 16 vCPUs (AMD EPYC).", "Together these used 22 vCPU-minutes."]}}